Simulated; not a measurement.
{"fragment": "ScBr3", "formula": "ScBr3", "covered_by": "CH3*, 10 in the cell, or 8.6 a nm²", "face": "Al₃Sc(111)", "about": "Part of a network of reactions for the thermal atomic layer deposition of Al3Sc on itself. The slab was cut from the crystal at rev-vdW-DF2's lattice (a = 4.094 Å), and is 7.3 Å thick, with its lowest 50% of atoms held and Al and Sc outermost. In rev-vdW-DF2 it had the lowest surface energy of 9 endings of 5 low-index faces that aren't polar, each in its smallest cell, at chemical potentials midway between those of the film's equilibria with its two neighbouring solids. In rev-vdW-DF2's tests of this slab with Cl, CO and an adatom, a finer k-mesh than the energies' moved an energy of adsorption by up to 0.03 eV (2.3%), a wider cell (where the site was the same) by 0.04 eV (2.8%), and more held layers by 0.11 eV (7.6%), where the percentages are of those energies' mean size.", "method": "Plane-wave PAW DFT in our DFT code. rev-vdW-DF2 made the structures and vibrations, from starts that learned potentials proposed, and r²SCAN+rVV10, optB88-vdW and RPBE are single points on those structures. optB88-vdW is close kin to rev-vdW-DF2, so their agreement shows little. RPBE has no dispersion, so it binds large fragments too weakly, to the slab and to each other. A star marks what is adsorbed. Energies are electronic, with no zero-point energy unless they say so. PET-MAD ran with D3 dispersion. The slab is Al48Sc16, with its lowest 32 atoms held, in a cell of 1.16 nm² by 25 Å, with a dipole correction. Its k-mesh is 2×2 shifted for structures and 3×3 shifted for energies, which are extrapolated from a Gaussian smearing of 0.2 eV. Each energy had a search for lower electronic states. rev-vdW-DF2's also tested for a magnet, and the other methods have spin only where it found one. In a bond or a structure the slab's atoms are marked (s) and the layer's (l), and z is from the slab's highest atom under the layer alone. Atoms count as bonded within 1.22 times the sum of their covalent radii plus 0.1 Å, and hollows of different stacking aren't told apart. Wavenumbers are with the slab held still, so by the reduced mass the stretch of a bond to one of its atoms is too low, by up to about half where that atom is much the lighter. The layer is held still too, so the stretch of a heavy atom's bond to one of its light atoms can be several times too low. The layer's copies are spectators, and whatever the equation names is added to them. Every structure has that same count, which stay whole on the slab but are arranged anew, and its energy is taken against the layer alone, as its own search arranged it, which needn't be the lowest way. What is added can squeeze the spectators into the rest of a small cell, which can cost more than on a wide face at this coverage. Only a metal atom that is added, bare or in a complex, may bond to spectators, and not if one of its ligands is their like. Any other bond to one counts as another species, and so as another step. Whether such a layer would form, or last at a process's temperature, isn't tested here.", "the_layer_alone_in_rev-vdW-DF2": {"copies_by_their_bonds": {"C to 1 Al and 1 Sc": 10}}, "known_errors": ["Against 9 binding energies of H, O and small molecules on Ru, Rh and Ir, derived from measurements, the mean absolute error was 0.33 eV (29% of the mean size) in rev-vdW-DF2, 0.49 (43%) in r²SCAN+rVV10, 0.33 (29%) in optB88-vdW and 0.29 (25%) in RPBE. In rev-vdW-DF2, all of them were too strong. RPBE's error is mostly that of NH₃ and two alkanes, which it binds too weakly or not at all. In rev-vdW-DF2, 7 differences between them of over 0.2 eV (0.61 on average) were 25% off, and 100% had the right sign. So rev-vdW-DF2 missed our pass mark (0.2 eV and 25%, with differences under 50% off and 85% right in sign). Trends between faces are barely tested. No measured case had a halogen, a precursor or a large ligand, or was on Mo or a compound.", "In all 26 whole reactions that were checked against tabulated enthalpies (of metal halides, carbonyls and RuO₄), all four methods put the way from the gaseous precursor to the film too far uphill, by a mean 1.6 to 1.9 eV a molecule (47% to 57% of the mean size). Their spread doesn't show this error, and how it's shared among the steps is unknown.", "That check is of clean faces. Among spectators only two values were checked, water's binding among O on Ru and CO's barrier to burning among O on Rh (with 0.44 of a layer, against the measured 0.5), and the mean absolute error was 0.18 eV (20% of the mean size) in rev-vdW-DF2, 0.33 (37%) in r²SCAN+rVV10, 0.18 (21%) in optB88-vdW and 0.27 (30%) in RPBE. These are too few for a pass.", "A lower arrangement may exist. A fragment that is no step's reactant has seldom had such a start.", "Of 161 random states and tops on covered faces, a search twice as long from another seed found one lower by over 0.1 eV for 29 (18%), by 1.12 eV at most, and only a higher one for 25. It found one for 1 of the 2 that had none.", "In 14 random cases with no spin in the narrower cells, VASP's r²SCAN+rVV10 gave the saddles' heights over their two ends within 0.008 eV of this program's on average (1.0% of their mean size), and 0.04 eV at worst."], "search": "The learned potential PET-MAD relaxed 56 starts, and then 72 changes to the lowest. The starts brought the free molecule down onto the layer or into a hole in it, or took its poses from the clean face, so a lower form may lie behind a barrier. Some were set aside, as one of the slab's atoms left its site (1 start). Another learned potential relaxed the lowest again. DFT relaxed 5 of the proposed structures.", "reaction": "ScBr3(g) → ScBr3*", "its_energy_eV": {"covered": {"rev-vdW-DF2": -1.52, "r²SCAN+rVV10": -1.56, "optB88-vdW": -1.79, "RPBE": -0.8, "range": "0.99 eV, 70% of their mean size (0.27 eV without RPBE)", "signs": "agree"}, "clean": {"rev-vdW-DF2": -3.21, "r²SCAN+rVV10": -3.36, "optB88-vdW": -3.29, "RPBE": -1.97}}, "rise_from_the_clean_face_eV": {"rev-vdW-DF2": 1.69, "r²SCAN+rVV10": 1.8, "optB88-vdW": 1.5, "RPBE": 1.17, "range": "0.63 eV, 41% of their mean size (0.30 eV without RPBE)", "signs": "agree"}, "in_rev-vdW-DF2": {"bonded": "it lies clear of the slab; Sc to a spectator's C", "bonded_on_the_clean_face": "Sc to 3 Al; Br to 1 Sc (×3)", "bonds_to_the_slab_Å": "none, and the nearest contact is 4.64 Å", "own_bonds_Å": {"Sc1–Br2": 2.5, "Sc1–Br3": 2.5, "Sc1–Br4": 2.5}, "bader_charge_e": -0.19, "bader_charges_e": {"Sc1": 1.78, "Br2": -0.66, "Br3": -0.66, "Br4": -0.66}, "work_function_eV": {"the_layer_alone": 3.47, "with_it": 5.38}, "wavenumbers_cm-1": "21 22 22 47 47 49 70 70 173 249 323 324", "to_the_nearest_spectators_Å": ["Sc1–C(l) 2.23", "Br2–H(l) 3.17", "Br4–H(l) 3.18"], "structure_Å": "Sc1 0.00 0.00 4.53; Br2 -2.48 0.04 4.86; Br3 1.27 2.12 4.88; Br4 1.20 -2.17 4.88; C(l) 0.01 0.00 2.30; H(l) -3.77 1.13 2.18; H(l) 0.92 -3.82 2.18"}, "notes": ["ScBr3* is bound differently on the clean face (Sc to 3 Al; Br to 1 Sc (×3)), so the two faces' values are of unlike states."], "run_times": ["a search for a fragment's layers with the learned potential PET-MAD (128 atoms): 4,426 s on 16 vCPUs (AMD EPYC).", "anneals by molecular dynamics, and relaxations with a learned potential, and not DFT (104 atoms): 67 s on one shared H100.", "relaxations with a learned potential, and not DFT, 2 runs (104 to 108 atoms): 1 to 2 s each on one shared H100.", "rev-vdW-DF2 relaxation of a slab in our DFT code, 10 runs (104 to 108 atoms): 49 to 282 s each on 16 vCPUs (AMD EPYC, Intel Xeon).", "rev-vdW-DF2 single point on a slab in our DFT code, with a search for lower electronic states, 6 runs (104 to 108 atoms): 24 to 546 s each on 16 vCPUs (AMD EPYC, Intel Xeon).", "a search for a fragment's poses with the learned potential PET-MAD (68 atoms): 714 s on 16 vCPUs (AMD EPYC).", "a search for a fragment's poses among spectators with the learned potential PET-MAD (108 atoms): 935 s on 16 vCPUs (Intel Xeon).", "r²SCAN+rVV10 single point on a slab in our DFT code, with a search for lower electronic states, 4 runs (104 to 108 atoms): 99 to 245 s each on 16 vCPUs (AMD EPYC, Intel Xeon).", "optB88-vdW single point on a slab in our DFT code, with a search for lower electronic states, 4 runs (104 to 108 atoms): 35 to 139 s each on 16 vCPUs (AMD EPYC, Intel Xeon).", "RPBE single point on a slab in our DFT code, with a search for lower electronic states, 4 runs (104 to 108 atoms): 27 to 39 s each on 16 vCPUs (AMD EPYC, Intel Xeon).", "rev-vdW-DF2 force constants of an adsorbate by finite differences in our DFT code (108 atoms): 834 s on 16 vCPUs (Intel Xeon).", "rev-vdW-DF2 relaxation with a molecule's height held in our DFT code, with the learned potential PET-MAD choosing the steps, 2 runs (108 atoms): 89 to 162 s each on 16 vCPUs (AMD EPYC)."]}